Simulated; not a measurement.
{"formula": "Cu(IO3)2", "space_group": "P2_1/m", "property": "electric field gradients and quadrupole couplings", "method": {"name": "r²SCAN+rVV10", "program": "dft", "known_error": "In our tests on 74 crystals, none a known magnet or with a U, 83 quadrupole couplings lay typically 10% from the measured ones, but small ones can be far off, and in four salts with nearly degenerate d orbitals Fe's Mössbauer splittings were mostly 1.6 to 3 times too large."}, "notes": ["The gradients are for atoms at rest. Vzz is the tensor's principal value of largest size. A coupling is the size of eQVzz/h, for the isotope's tabulated quadrupole moment Q (Stone, IAEA, INDC(NDS)-0833, 2021). A site's number counts its element's sites in the structure's order.", "Spin–orbit coupling is left out, which can move the gradients at and beside I. In our tests it moved some heavy elements' by next to nothing, and Bi's in Bi₂Se₃ by over half.", "The gradients are those of the magnetic state, whose order, uneven filling of the orbitals or slight distortion can give a site a gradient or an asymmetry that the structure's symmetry forbids. Where it makes a site's atoms differ, the largest is given. An NQR line leaves out the hyperfine field of that order, which would split it.", "The remaining notes are on the crystal's structure and ground state.", "Without a U, the gap in r²SCAN+rVV10 of a compound with moments on an open d shell can be several times too narrow.", "r²SCAN+rVV10 can choose the wrong magnetic order, or give one to a crystal that really has none."], "caution": "The crystal's structure or ground state is in some doubt; see the notes after the results.", "values": {"sites": {"Cu": {"Vzz_1e21_V_per_m2": -18.4, "asymmetry": 0.08, "Vzz_axis": "at 89° to its shortest bond (to O)", "isotope": "63Cu", "quadrupole_coupling_size_MHz": 98.0, "highest_NQR_line_MHz": 49.1}, "I1": {"Vzz_1e21_V_per_m2": -54.3, "asymmetry": 0.14, "isotope": "127I", "quadrupole_coupling_size_MHz": 903, "highest_NQR_line_MHz": 270}, "I2": {"Vzz_1e21_V_per_m2": -58.1, "asymmetry": 0.32, "isotope": "127I", "quadrupole_coupling_size_MHz": 967, "highest_NQR_line_MHz": 285}, "O1": {"Vzz_1e21_V_per_m2": 13.4, "asymmetry": 0.52, "isotope": "17O", "quadrupole_coupling_size_MHz": 8.31, "highest_NQR_line_MHz": 2.38}, "O2": {"Vzz_1e21_V_per_m2": 16.0, "asymmetry": 0.19, "isotope": "17O", "quadrupole_coupling_size_MHz": 9.89, "highest_NQR_line_MHz": 2.95}, "O3": {"Vzz_1e21_V_per_m2": 13.6, "asymmetry": 0.44, "isotope": "17O", "quadrupole_coupling_size_MHz": 8.44, "highest_NQR_line_MHz": 2.44}, "O4": {"Vzz_1e21_V_per_m2": 14.4, "asymmetry": 0.31, "isotope": "17O", "quadrupole_coupling_size_MHz": 8.91, "highest_NQR_line_MHz": 2.62}}}, "structure": {"cell": {"a": 4.943, "b": 6.276, "c": 8.157, "beta": 91.91}, "sites": [["Cu", "2a", 0, 0, 0], ["I", "2e", 0.0271, 0.25, 0.6563], ["I", "2e", 0.4645, 0.25, 0.2639], ["O", "2e", 0.1378, 0.25, 0.8804], ["O", "2e", 0.6995, 0.25, 0.1023], ["O", "4f", 0.2393, 0.0309, 0.1913], ["O", "4f", 0.2478, 0.0349, 0.5956]], "relaxed_in": "r²SCAN+rVV10", "starting_structure": "a calculated one from the Materials Project"}, "ground_state": {"method": "r²SCAN+rVV10", "program": "dft", "energy_above_hull_meV_per_atom": 0, "magnetic_order": "ferromagnetic", "kind_of_order_is_decided_in_this_method": false}, "notes_on_the_results": {"notes": ["Among the atoms of Cu, Vzz lies along 2 different directions.", "By Löwdin's projections, Cu's d orbitals hold 9.25 electrons, and dxy + dx²−y² − (dxz + dyz)/2 − dz² is −0.64, with z along the axis of Vzz. These counts move charge from anions to cations, so they compare only between sites with like neighbours, and to about 0.03 electron. A positive imbalance makes Vzz more positive, but uneven p orbitals, which aren't counted, often outweigh it.", "The remaining notes are on the crystal's structure and ground state.", "The magnetic order is undecided, since the lowest states are too close to rank with confidence.", "The gap depends on the order: in r²SCAN+rVV10 and on the same k-points, another state, with opposed spins and no net moment, has a gap that is 0.11 eV wider."]}, "run_times": {"this_property": ["r²SCAN+rVV10 single point with electric field gradients (18 atoms, 160 k-points, spin-polarised): 37 s on 16 vCPUs (AMD EPYC).", "r²SCAN+rVV10 single point (18 atoms, 160 k-points, spin-polarised): 44 s on 16 vCPUs (AMD EPYC).", "Together these used 22 vCPU-minutes."]}}